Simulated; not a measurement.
{"formula": "Cu2Al2Se3S", "space_group": "C2", "property": "point defect", "of": {"defect": "Se on S's site"}, "method": {"name": "r²SCAN supercell at one k-point, searched from several starting structures in PBEsol, corrected for its size, and set against HSE06's band edges", "program": "VASP 6.6.1, with our DFT code for the band edges and the permittivity, and pydefect 0.10.1 for the correction", "known_error": "This sort of defect wasn't checked systematically, but donors' levels deeper than 0.1 eV were 0.4 eV from measured ones on average, and anion vacancies' 0.6 eV; formation energies were 0.5 eV off for Schottky and Frenkel pairs, nearly all in halides, and a like calculation of neutral oxygen vacancies was 0.8 eV off."}, "notes": ["Charges from +2 to −2 were calculated, in a supercell of 48 atoms whose images lie 10.3 Å apart. There, at one mean-value k-point, away from Γ, VASP relaxed 15 defect structures with PBEsol, and then, with r²SCAN, the best at each charge that the defect held. A relaxation stops, often at its first step in the second functional, once it is predicted to gain under 4 meV more in the first or 8 meV in the second, and that gain is counted. One that runs out of steps may have up to 50 meV left. The size correction (after Kumagai and Oba) uses a static permittivity of 8.5 to 8.9 by axis.", "An electron that might trap itself beside it wasn't sought. Only the nearest neighbours are listed, so longer bonds may be left out. HSE06 often makes so wide a gap too narrow, by a few tenths of an eV or, in the widest, by over 2 eV, so levels may lie further from one edge or both than is given, and one just inside the true gap may be missed. The edges' error also passes into the formation energies of charged states, and of those with a shallow or localised carrier.", "The remaining notes are on the crystal's structure and ground state.", "r²SCAN puts Cu's and Ag's filled d levels too high, so such a compound's gap is typically 0.6 to 1.1 eV too narrow, and can close."], "values": {"host_band_gap_eV": 2.46, "stable_charges": [0], "transition_levels": [], "formation_energy_with_fermi_level_at_valence_band_top_eV": {"0": -0.02, "-1": 3.21, "-2": 5.49}, "formation_energy_with_fermi_level_in_mid_gap_eV": -0.02, "growth_for_these_energies": {"favours_the_defect": "most", "chemical_potentials_from_elements_at_0_K_eV": {"Se": 0.0, "S": -0.43}, "in_equilibrium_with": ["solid CuAlSe₂ from the Materials Project"]}}, "structure": {"cell": {"a": 12.183, "b": 5.52, "c": 5.516, "beta": 116.53}, "sites": [["Cu", "4c", 0.1179, 0, 0.8519], ["Al", "4c", 0.1227, 0.4793, 0.3787], ["Se", "2a", 0, 0.7332, 0], ["Se", "4c", 0.2502, 0.7341, 0.7502], ["S", "2b", 0, 0.2471, 0.5]], "relaxed_in": "r²SCAN", "starting_structure": "a calculated one from the Open Quantum Materials Database"}, "ground_state": {"method": "r²SCAN", "program": "our DFT code", "energy_above_hull_meV_per_atom": 4, "magnetic_order": "none"}, "notes_on_the_results": {"notes": ["Aligned by the mean electrostatic potential, HSE06's valence-band top lies 0.73 eV below r²SCAN's, and its conduction-band bottom 0.06 eV above r²SCAN's, whose gap is 1.68 eV with the supercell's settings. Unless it is said below, a deep level stays put while those edges move, so its depth changes by that edge's shift.", "The defect is neutral at every Fermi level, with no level in the gap. No negative state was found to be stable in the gap (though the crossing (0/−2) lies only 0.29 eV inside the conduction band).", "At a charge of 0, it has 2 Al at 2.39 Å and 2 Cu at 2.40 Å, where S had 2 Cu at 2.28 Å and 2 Al at 2.28 Å.", "At a charge of −2 it or the atoms near it can rearrange, but the best such structure that was found misses being stable by 0.58 eV where it comes nearest: it has 2 Cu at 2.39 Å and 2 Al at 2.40 Å, where S had 2 Cu at 2.28 Å and 2 Al at 2.28 Å, and lies 0.3 Å off the site, and 2 Cu atoms have moved 1.0 Å towards the defect's site.", "These energies put the crystal 4 meV per atom above its competing phases of other formulas, which is within the functional's error, so it is taken as level with them, which narrows the chemical potentials' range or fixes them.", "When neutral it costs about nothing, so it mixes freely with the host."]}, "run_times": {"this_property": ["Our DFT code, r²SCAN single point (8 atoms, 60 k-points): 9 s on 4 vCPUs (Intel Xeon).", "Our DFT code, HSE06 single point with band energies (8 atoms, 60 k-points, bands at 2 k-points): 64 s on 16 vCPUs (AMD EPYC).", "Our DFT code, r²SCAN single point with band energies (8 atoms, 135 k-points, bands at 4 k-points): 18 s on 4 vCPUs (Intel Xeon 6975P-C).", "Our DFT code, r²SCAN DFPT Γ-point phonons, permittivity and Born charges with their ground state (8 atoms, 96 k-points, further k-points of its own for the field's response): 1.9 min on 4 vCPUs (AMD EPYC 9R45).", "pydefect, finite-size charge corrections, 15 runs: 2 to 3 s each on 4 vCPUs (AMD EPYC), summing to 34 s.", "Its runs, timed or not, include those on the perfect crystal, and any on an element, but not those behind its hull of competing phases."]}}